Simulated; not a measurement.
{"formula": "C2H3CdCl2N3S", "space_group": "P2_1/c", "property": "electric field gradients and quadrupole couplings", "method": {"name": "r²SCAN+rVV10", "program": "dft", "known_error": "In our tests on 74 crystals, 83 quadrupole couplings of various elements lay typically 10% from the measured ones, and within 25% four times in five, though small ones can be far off."}, "notes": ["The gradients are for atoms at rest. Vzz is the tensor's principal value of largest size. A coupling is the size of eQVzz/h, for the isotope's tabulated quadrupole moment Q (Stone, IAEA, INDC(NDS)-0833, 2021). A site's number counts its element's sites in the structure's order.", "Our tests had no ²H, and no ¹⁴N in a molecule. Where water or a CH₃, NH₃ or NH₄ group turns, a measured coupling is an average, and can be far smaller.", "The remaining notes are on the crystal's structure and ground state.", "The gap in r²SCAN+rVV10 is typically 20 to 30% too narrow, by our tests."], "caution": "Some of these results are doubtful; see the notes after them.", "structure": {"cell": {"a": 7.577, "b": 7.208, "c": 13.943, "beta": 116.01}, "sites": [["Cd", "4e", 0.0088, 0.1692, 0.2462], ["C", "4e", 0.253, 0.5747, 0.5129], ["C", "4e", 0.3176, 0.2435, 0.9953], ["N", "4e", 0.1506, 0.5101, 0.4149], ["N", "4e", 0.1885, 0.1729, 0.907], ["N", "4e", 0.2464, 0.7491, 0.0412], ["H", "4e", 0.1328, 0.6701, 0.9901], ["H", "4e", 0.295, 0.7192, 0.1195], ["H", "4e", 0.3637, 0.1132, 0.5032], ["S", "4e", 0.4063, 0.0906, 0.1003], ["Cl", "4e", 0.1419, 0.0675, 0.6644], ["Cl", "4e", 0.2811, 0.5887, 0.7919]], "relaxed_in": "r²SCAN+rVV10", "starting_structure": "a measured one from the Crystallography Open Database"}, "values": {"sites": {"Cd": {"Vzz_1e21_V_per_m2": -6.14, "asymmetry": 0.42}, "C1": {"Vzz_1e21_V_per_m2": 1.62, "asymmetry": 0.9}, "C2": {"Vzz_1e21_V_per_m2": -2.46, "asymmetry": 0.11}, "N1": {"Vzz_1e21_V_per_m2": 7.79, "asymmetry": 0.24, "isotope": "14N", "quadrupole_coupling_size_MHz": 3.85, "highest_NQR_line_MHz": 3.12}, "N2": {"Vzz_1e21_V_per_m2": -7.16, "asymmetry": 0.74, "isotope": "14N", "quadrupole_coupling_size_MHz": 3.54, "highest_NQR_line_MHz": 3.31}, "N3": {"Vzz_1e21_V_per_m2": -8.22, "asymmetry": 0.34, "isotope": "14N", "quadrupole_coupling_size_MHz": 4.07, "highest_NQR_line_MHz": 3.4}, "H1": {"Vzz_1e21_V_per_m2": 3.32, "asymmetry": 0.18, "isotope": "2H", "quadrupole_coupling_size_MHz": 0.229, "highest_NQR_line_MHz": 0.182}, "H2": {"Vzz_1e21_V_per_m2": 3.59, "asymmetry": 0.17, "isotope": "2H", "quadrupole_coupling_size_MHz": 0.248, "highest_NQR_line_MHz": 0.196}, "H3": {"Vzz_1e21_V_per_m2": 2.85, "asymmetry": 0.07, "isotope": "2H", "quadrupole_coupling_size_MHz": 0.197, "highest_NQR_line_MHz": 0.151}, "S": {"Vzz_1e21_V_per_m2": 17.0, "asymmetry": 0.66, "isotope": "33S", "quadrupole_coupling_size_MHz": 28.6, "highest_NQR_line_MHz": 15.3}, "Cl1": {"Vzz_1e21_V_per_m2": -5.37, "asymmetry": 0.2, "Vzz_axis": "at 24° to the line to its nearest atom, an H", "isotope": "35Cl", "quadrupole_coupling_size_MHz": 10.6, "highest_NQR_line_MHz": 5.34}, "Cl2": {"Vzz_1e21_V_per_m2": -6.17, "asymmetry": 0.18, "Vzz_axis": "at 88° to its shortest bond (to Cd)", "isotope": "35Cl", "quadrupole_coupling_size_MHz": 12.2, "highest_NQR_line_MHz": 6.13}}}, "ground_state": {"method": "r²SCAN+rVV10", "program": "dft", "energy_above_hull_meV_per_atom": 185, "magnetic_order": "none"}, "notes_on_the_results": {"notes": ["By Löwdin's projections, Cl1's p orbital along the axis of Vzz holds 1.94 electrons, and the two across it 1.88 each on average; Cl2's p orbital along the axis of Vzz holds 1.96 electrons, and the two across it 1.88 each on average. These counts move charge from anions to cations, so they compare only between sites with like neighbours, and to about 0.03 electron. In our tests an imbalance of under 0.2 electron followed the gradient poorly.", "Where the asymmetry is near 1, Vzz's sign and axis say little."]}, "run_times": {"this_property": ["r²SCAN+rVV10 single point with electric field gradients (48 atoms, 60 k-points): 15 s on 16 vCPUs (AMD EPYC).", "r²SCAN+rVV10 single point (48 atoms, 60 k-points): 25 s on 16 vCPUs (AMD EPYC).", "Together these used 11 vCPU-minutes."]}}